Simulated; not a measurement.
{"property": "capture of carriers at a defect's level", "host": "Hf₀.₅Zr₀.₅O₂ in hafnia's polar orthorhombic form, with Hf and Zr in alternate (001) planes", "formula": "HfZrO4", "space_group": "Pc", "defect": "a vacancy of Hf next to a vacancy of O", "symbol": "v_Hf–v_O", "level": "(-2/-3)", "lies_on": "site 2 of O's 4 kinds (2 Hf and 1 Zr at a mean 2.11 Å in the crystal)", "series": ["Capture at the levels of v_Hf–v_O in Hf₀.₅Zr₀.₅O₂ in hafnia's polar orthorhombic form, with Hf and Zr in alternate (001) planes", "Capture at the (-2/-3) level of v_Hf in Hf₀.₅Zr₀.₅O₂ in hafnia's polar orthorhombic form, with Hf and Zr in alternate (001) planes, alone and with a neighbouring defect", "Capture at the (-2/-3) level of v_O in Hf₀.₅Zr₀.₅O₂ in hafnia's polar orthorhombic form, with Hf and Zr in alternate (001) planes, alone and with a neighbouring defect"], "method": "Every value is calculated by DFT, and not measured, in our plane-wave PAW DFT code. Each is under its method's name: the screened hybrid HSE06; DD-r²SCAN, which is r²SCAN with a share of 1/ε∞ = 0.205 of unscreened exact exchange; the middle-range hybrid HISS; or plain r²SCAN, whose gap is too narrow. The cell has 144 sites, on r²SCAN's lattice, with one mean-value k-point and smooth cutoffs centred on 510 eV (HSE06 and HISS) and 540 eV (DD-r²SCAN and r²SCAN). Each charge's start came from a search of many sites, shapes and spins in r²SCAN and HSE06, on an earlier build. HSE06 relaxed those starts. To find two states that a downhill path joins, one charge's structure is then given the other charge and relaxed. Each method relaxed both states at those spins, and followed each along the line through the minima, with closed shells kept unpolarised. Lower electronic states were searched for at both minima's structures, and not at the other points. The points take a looser SCF tolerance than the default, which moved a test's energy by under 0.2 meV. Where the carrier leaves its orbital on the defect, the difference of the two curves is extended as a straight line. Levels have Kumagai and Oba's correction (Phys. Rev. B 89, 195205), and count from that method's own band edges. The ions beyond the cell are added, as a second vibration that a point charge displaces, to the relaxation energies, Huang–Rhys factors, light, barriers and cross-sections. Cross-sections follow Alkauskas, Yan and Van de Walle (Phys. Rev. B 90, 075202), on each method's anharmonic curves. All take HSE06's electron–phonon coupling with the bands within 26 meV of the edge, uncorrected for the cell's charge, and a point charge's Sommerfeld factor at HSE06's harmonic mean mass. That analysis is by our own code. There is no spin–orbit coupling, dispersion term, vibrational entropy or narrowing of the gap by vibrations.", "lab_check": {"result": "This kind missed most of the marks that were set before it was compared with measurements. Only its levels passed. The figures are HSE06's, mostly for Si, Ge and GaN, and no gate oxide or silicon nitride was checked.", "levels": "Passed in HSE06 and DD-r²SCAN, and missed in the other two. 55 of 57 were found, and missed by 0.13 eV on average (10% of the gap), and by up to 0.67. DD-r²SCAN's missed by 0.13, HISS's by 0.18 and r²SCAN's by 0.28. Differences within a host missed by 0.14 eV, which is 90% of their mean size, though those over 0.2 eV had the right sign in 93% of pairs. The only three in oxides (Ga₂O₃ and ZnO) were all about 0.4 eV too shallow (34 to 71% of their depth). HSE06's gaps of GaN and AlN are 8% too narrow, and the other hybrids' 5 to 16% too wide. Oxides' gaps may be further off.", "relaxation_energies": "Missed. 20 were too large by 0.17 eV on average (53% of the measured mean), as an offset and not a factor, and the other hybrids' were larger still. In GaN about 0.07 eV of that comes from how the measured ones are defined. Changes within a host were good to 28%, and those over 0.1 eV had the right sign in 96% of pairs. Ten phonon energies were 37% too low, largely as they leave out the ions beyond the cell.", "light": "Missed. All 16 energies were too low, by 0.45 eV on average (17%; DD-r²SCAN's missed by 12% and HISS's by 11%) and by up to 1.3 in ZnO, though changes over 0.2 eV within a host all had the right sign. Ten widths in GaN were within 11% on average, but their order was unreliable.", "cross_sections": "Missed badly. 30 of 44 got a value. The 16 that release under three times their relaxation energy were off by a median factor of 10, and by up to 10⁵. The other 14 were off by a median factor of about 6,000, and by up to 10¹⁰ or more, nearly all too low, as were all 7 at attractive centres.", "barriers": "Missed. The cross-sections' own had a value for only 11, which missed by 0.02 eV on average, or as much as their size. Of the 16 classical barriers on the curves, 8 were under 0.1 eV, and the rest were 0.12 to 2.3 eV. So a high barrier or a small cross-section here doesn't show that the real capture is slow."}, "known_error": "A random sample, of 69 levels of 25 defects, was repeated in HSE06 in a cell about twice as large, at one k-point. In gaps over 2 eV the levels moved by 0.3% of the gap on average, the relaxation energies by 1.5% of their mean and the barriers by 5% of theirs. In narrower gaps those were 1.3%, 7% and 27%, the last mostly in a few cases. Cross-sections typically moved under twofold, but at worst by over 10⁵ (in Ge). By the later, fuller set of those repeats, about one in nine distances between the minima, and one in seven Huang–Rhys factors, moved by 10% or more. Searching 26 crossings in all coordinates changed their barriers by about 20% of their mean, and lowered 5 by over 0.1 eV. In a small cell, VASP's HSE06 repeated 172 sums of the two relaxation energies to 0.3% of their mean in the wider gaps, and to 0.5% in the narrower. In one more it ended in another electronic state, and was 55% higher. A barrier that rests on an extended curve is rough. Searching 61 defects again, with three times the random moves, found a lower state at 7 of their 183 stable charges (4%).", "definitions": "Q is the mass-weighted distance along the straight line from the higher charge's minimum (x = 0) to the lower's (x = 1). A charge's relaxation energy is its energy at the other's structure above its own minimum. Its phonon energy is from the cell's curvature along Q about that minimum, and its Huang–Rhys factor counts the phonons in its relaxation. A barrier on the curves is the least classical energy at which the two states meet, with the carrier at its band's edge. Tunnelling or a crossing off the line can make a real activation energy far lower, and a repulsive centre's field adds to it. Marcus's is (released − λ)²/4λ, for the mean relaxation energy λ, where the two are within twofold. A capture is inverted if it releases more than the final charge's relaxation energy. Light's energies are vertical ones, between the level and that band's edge. They're given where they lie in the gap and both charges keep the carrier on the defect, and don't show that it glows. A width is at half height, for a Gaussian. It takes one vibration along the line for all those in the cell, and so is narrower than they would give wherever soft and stiff ones both take part. A cross-section is for direct capture by many phonons alone, into one final structure, and is the coefficient over √(3kT/m), with the density-of-states mass. It leaves out capture through excited or hydrogen-like states, other vibrations, Auger capture and light, so a real one can be far larger. The carrier is taken to be in its band, though many oxides trap holes by themselves. A host's atom between the sites, with an empty site beside it, has sometimes just swung aside by about 1 Å, with its bonds whole. A small v is a vacancy.", "notes_with_values_in_HSE06_unless_they_name_another_method": ["In this host HSE06 traps a hole with no defect, about 0.35 eV from its band's edge. So a defect binds one only by as much as its level is deeper than that."], "band_gap_eV": {"HSE06": 5.62, "DD-r²SCAN": 6.33, "HISS": 6.49, "r²SCAN": 4.47}, "level_above_valence_band_eV": {"HSE06": 5.01, "DD-r²SCAN": 5.33, "HISS": 5.67, "r²SCAN": 4.14}, "distance_between_the_minima_u½Å": {"HSE06": 3.05, "DD-r²SCAN": 3.08, "HISS": 3.1, "r²SCAN": 2.98}, "longest_move_of_an_atom_Å": {"HSE06": 0.28, "DD-r²SCAN": 0.28, "HISS": 0.28, "r²SCAN": 0.28}, "part_of_each_relaxation_energy_from_ions_beyond_the_cell_eV": 0.29, "states": [{"charge": -2, "net_spin_μB": 0, "structure_in_HSE06": "A 3-fold site of O is empty. A 7-fold site of Hf is empty. The two empty sites are 2.04 Å apart.", "relaxation_energy_eV": {"HSE06": 1.17, "DD-r²SCAN": 1.22, "HISS": 1.28, "r²SCAN": 1.08}, "phonon_energy_meV": {"HSE06": 28, "DD-r²SCAN": 29, "HISS": 30, "r²SCAN": 28}, "Huang_Rhys_factor": {"HSE06": 35.0, "DD-r²SCAN": 36.0, "HISS": 37.0, "r²SCAN": 32.0}}, {"charge": -3, "net_spin_μB": 1, "structure_in_HSE06": "A 3-fold site of O is empty. A 7-fold site of Hf is empty. The two empty sites are 2.04 Å apart.", "relaxation_is_a_rough_one_from_an_extended_curve_in": "r²SCAN", "relaxation_energy_eV": {"HSE06": 1.01, "DD-r²SCAN": 1.07, "HISS": 1.12, "r²SCAN": 0.92}, "phonon_energy_meV": {"HSE06": 27, "DD-r²SCAN": 28, "HISS": 28, "r²SCAN": 26}, "Huang_Rhys_factor": {"HSE06": 30.0, "DD-r²SCAN": 32.0, "HISS": 33.0, "r²SCAN": 28.0}}], "electron_capture": {"reaction": "v_Hf–v_O(-2) + e⁻ → v_Hf–v_O(-3)", "centre": "repulsive", "energy_released_eV": {"HSE06": 0.61, "DD-r²SCAN": 1.0, "HISS": 0.83, "r²SCAN": 0.33}, "barrier_on_the_curves_eV": {"HSE06": 0.05, "DD-r²SCAN": 0.0, "HISS": 0.02}, "Marcus's_barrier_eV": {"HSE06": 0.05, "DD-r²SCAN": 0.0, "HISS": 0.03, "r²SCAN": 0.11}, "absorbed_light_that_frees_the_carrier_eV": {"HSE06": 1.79, "DD-r²SCAN": 2.22, "HISS": 2.1, "r²SCAN": 1.41}, "direct_multiphonon_cross_section_at_300_K_cm²": {"HSE06": 1.7e-18, "DD-r²SCAN": 1e-17, "HISS": 4.3e-18, "r²SCAN": 1.5e-19}, "its_range_among_the_hybrids_in_decades": 0.8, "in_HSE06": {"coupling_eV_per_u½Å": 0.031, "coupling_taken_at": "v_Hf–v_O(-3)", "Sommerfeld_factor_at_300_K": 0.0004, "coefficient_at_300_K_cm³_per_s": 1.5e-11, "cross_section_cm²": {"150 K": 1.1e-19, "450 K": 6.3e-18}, "its_activation_energy_near_300_K_eV": 0.09}}, "hole_capture": {"reaction": "v_Hf–v_O(-3) + h⁺ → v_Hf–v_O(-2)", "centre": "attractive", "energy_released_eV": {"HSE06": 5.01, "DD-r²SCAN": 5.33, "HISS": 5.67, "r²SCAN": 4.14}, "barrier_on_the_curves_eV": {"HSE06": "over 2.5", "DD-r²SCAN": "over 2.5", "HISS": "over 2.5"}, "Marcus's_barrier_eV": {"HSE06": "over 2.5", "DD-r²SCAN": "over 2.5", "HISS": "over 2.5", "r²SCAN": 2.44}, "emitted_light_eV": {"HSE06": 3.83, "DD-r²SCAN": 4.11, "HISS": 4.39, "r²SCAN": 3.05}, "its_width_at_0_K_eV": {"HSE06": 0.52, "DD-r²SCAN": 0.53, "HISS": 0.55, "r²SCAN": 0.51}, "doubts_on_the_cross_section": "In HSE06 the capture releases over three times its relaxation energy, where one vibration gives far too little, and other routes usually take over. An attractive centre often captures much faster through its hydrogen-like states.", "direct_multiphonon_cross_section_at_300_K_cm²": {"HSE06": "under 1e-24", "DD-r²SCAN": "under 1e-24", "HISS": "under 1e-24", "r²SCAN": "under 1e-24"}, "in_HSE06": {"coupling_eV_per_u½Å": 0.0079, "coupling_taken_at": "v_Hf–v_O(-2)", "Sommerfeld_factor_at_300_K": 27.0}}, "agreement_between_methods": {"the_level_lies": {"in the gap's upper half": "HSE06, DD-r²SCAN, HISS and r²SCAN"}, "the_lower_barrier_on_the_curves_is": {"the electron's": "HSE06, DD-r²SCAN, HISS and r²SCAN"}, "the_electron's_capture_is": {"not inverted": "HSE06, DD-r²SCAN, HISS and r²SCAN"}, "the_hole's_capture_is": {"inverted": "HSE06, DD-r²SCAN, HISS and r²SCAN"}, "range_of_λ_among_the_hybrids_as_percent_of_its_mean": 9}, "atoms_in_HSE06": {"orbital_that_takes_the_carrier": "By Löwdin's projections at x = 0.5 and one k-point, which can make like atoms differ, it has 47% on Zr1 (mostly d) and 21% on Hf1 (mostly d), and 4% on the half of the atoms that is furthest from the defect.", "bonds_and_near_distances_that_change_most_Å_from_-2_to_-3": ["Zr1–Hf1 3.812 → 3.542", "Hf1–O12 3.002 → 3.170", "Zr4–O1 2.298 → 2.138", "O11–Zr1 2.127 → 2.281", "Hf2–O1 2.425 → 2.317", "Zr1–O10 2.067 → 2.138", "Zr1–O1 2.188 → 2.252", "O2–O6 4.134 → 4.191", "O2–O3 4.490 → 4.520"], "shortest_distances_between_a_vacancy's_neighbours_Å": ["O–O 2.72 → 2.72 (2.53 in the perfect crystal)", "O–O 2.73 → 2.72 (2.53 in the perfect crystal)", "O–O 2.76 → 2.75 (2.53 in the perfect crystal)", "O–O 2.79 → 2.80 (2.54 in the perfect crystal)", "O–O 2.87 → 2.88 (2.66 in the perfect crystal)", "O–O 2.97 → 2.98 (2.66 in the perfect crystal)"], "columns": "atom | place at x = 0, in Å from the defect's middle | move to x = 1, in Å | moments at x = 0 and 1, in μB | Bader charges likewise", "nearest_atoms": ["O1 | -1.15 2.86 -0.89 | -0.04 0.28 -0.02 | 0.00 0.04 | -1.41 -1.45", "O2 | 2.14 0.33 -0.53 | 0.04 -0.01 0.00 | 0.00 0.01 | -1.32 -1.31", "O3 | -1.08 -1.89 1.68 | -0.01 -0.01 0.00 | 0.00 0.00 | -1.30 -1.31", "Hf1 | -2.37 1.90 0.48 | 0.11 -0.01 -0.08 | 0.00 0.23 | 2.73 2.58", "Zr1 | 0.20 1.93 -2.34 | -0.07 -0.07 0.12 | 0.00 0.42 | 2.70 2.37", "O4 | 1.68 -2.39 -1.01 | 0.00 -0.01 -0.01 | 0.00 0.00 | -1.34 -1.34", "O5 | 1.76 -2.31 1.74 | 0.00 0.00 -0.01 | 0.00 0.00 | -1.32 -1.32", "O6 | -1.27 -1.96 -1.04 | -0.02 -0.03 0.01 | 0.00 0.01 | -1.32 -1.33", "O7 | 0.97 0.16 2.58 | 0.00 -0.01 0.01 | 0.00 0.00 | -1.28 -1.28", "O8 | -2.97 0.19 -0.37 | -0.04 -0.01 0.02 | 0.00 0.01 | -1.39 -1.40", "O9 | -1.65 0.87 2.13 | -0.03 0.01 0.02 | 0.00 0.01 | -1.37 -1.38", "Zr2 | -2.51 -0.85 -2.21 | 0.00 0.01 0.03 | 0.00 0.04 | 2.72 2.71", "Zr3 | 0.09 1.82 2.94 | 0.00 0.00 -0.02 | 0.00 0.03 | 2.70 2.69", "Hf2 | 0.44 4.19 0.38 | -0.01 0.02 -0.01 | 0.00 0.02 | 2.77 2.76", "O10 | -0.91 3.26 -3.46 | -0.02 -0.02 0.00 | 0.00 0.01 | -1.38 -1.39", "O11 | 1.72 2.87 -3.49 | 0.02 0.01 0.02 | 0.00 0.01 | -1.39 -1.39", "Zr4 | -2.52 4.21 -2.13 | 0.00 0.01 -0.04 | 0.00 0.02 | 2.73 2.72", "O12 | -4.25 0.21 2.10 | -0.03 -0.03 0.04 | 0.00 0.00 | -1.39 -1.38"]}, "curves_in_HSE06": {"columns": "x | Q in u½Å | the cell's energy in eV above its own minimum, of v_Hf–v_O(-2) | of v_Hf–v_O(-3). Brackets mark a point that the curve leaves out, as one charge's electrons are changing their state there or before it, and a dash one that wasn't obtained.", "points": ["-1.66 | -5.06 | 2.609 | –", "-1.23 | -3.75 | 1.406 | –", "-0.81 | -2.47 | 0.604 | –", "-0.40 | -1.20 | 0.142 | (1.034)", "0.00 | 0.00 | 0.000 | 0.720", "0.25 | 0.76 | 0.056 | 0.425", "0.50 | 1.52 | 0.223 | 0.195", "0.75 | 2.28 | 0.501 | 0.050", "1.00 | 3.05 | 0.889 | 0.000", "1.42 | 4.33 | 1.787 | 0.150", "1.84 | 5.59 | 2.974 | 0.610", "2.25 | 6.87 | 4.456 | 1.408", "2.69 | 8.19 | 6.283 | 2.605"]}, "host_crystal": {"primitive_cell_Å": ["0.0000 5.0511 0.0000", "-0.0077 0.0000 5.0781", "5.2654 0.0000 -0.0080"], "supercell_matrix": [[-2, 1, -1], [1, -2, -1], [-1, -2, 1]], "nearest_image_Å": 12.5, "means_over_directions_in_r²SCAN": {"optical_permittivity": 4.88, "static_permittivity": 23.6, "mean_longitudinal_optical_phonon_meV": 83}, "masses_of_one_band_and_valley_in_HSE06": {"electron": {"density_of_states": 1.8, "harmonic_mean": 1.8}, "hole": {"density_of_states": 2.5, "harmonic_mean": 1.7}}}, "run_times": ["HSE06 relaxation and search for lower electronic states in our DFT code, 3 runs (142 atoms): 27 to 33 s each on one H100.", "HSE06 in our DFT code: both charges' relaxations, the points of both curves, and the searches for lower electronic states (142 atoms): 177 s on one H100.", "HSE06 relaxation of the perfect supercell, and band edges in the primitive cell, in our DFT code (144 atoms): 24 s on one H200.", "HSE06 electron–phonon couplings with the band edges in our DFT code (142 atoms): 137 s on one H100.", "DD-r²SCAN in our DFT code: both charges' relaxations, the points of both curves, and the searches for lower electronic states (142 atoms): 238 s on one H100.", "DD-r²SCAN relaxation of the perfect supercell, and band edges in the primitive cell, in our DFT code (144 atoms): 24 s on one H200.", "HISS in our DFT code: both charges' relaxations, the points of both curves, and the searches for lower electronic states (142 atoms): 247 s on one H100.", "HISS relaxation of the perfect supercell, and band edges in the primitive cell, in our DFT code (144 atoms): 34 s on one H200.", "r²SCAN in our DFT code: both charges' relaxations, the points of both curves, and the searches for lower electronic states (142 atoms): 950 s on 32 vCPUs (AMD EPYC 9755).", "r²SCAN relaxation of the perfect supercell, and band edges in the primitive cell, in our DFT code (144 atoms): 17 s on 32 vCPUs (AMD EPYC)."]}